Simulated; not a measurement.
{"formula": "Pt3Cu4", "space_group": "Imm2", "property": "relaxed structure and formation energy", "method": {"name": "r²SCAN", "program": "dft", "known_error": "On alloys and other crystals with few anions or none in our tests, it missed measured formation enthalpies by 0.05 eV per atom and volumes by 1.5% on average. Its competing phases and elements may have used any of our builds. Put on one zero, their energies agreed within 0.13 meV per atom in nine of ten, but about one magnetic run in fifty ended in another state."}, "notes": ["A learned potential took the relaxation's first steps, and DFT finished it. No distortion of lower symmetry was looked for, except any that an order of spins or orbitals brings, so the crystal may be unstable against one.", "The values with spin–orbit coupling rest on a further run, with no atom moved. All the others leave it out.", "The hull is built from a list of measured and predicted phases of these elements, in the same method. Most of those were relaxed by a learned potential and then loosely by DFT, which in a few left the potential's cell as it was.", "In our tests the cohesive energies of 22 transition metals missed by 0.4 eV per atom on average, and a compound carries its elements' errors in proportion.", "The states at the Fermi level are averaged over about 0.1 eV.", "A label such as Pt1 counts that element's sites, in the structure's order.", "The formation energy is relative to fcc Pt and fcc Cu."], "values": {"formation_energy_eV_per_atom": -0.111, "energy_above_hull_meV_per_atom": 66, "cohesive_energy_eV_per_atom": 4.77, "band_gap_eV": 0.0, "states_at_fermi_level_per_eV_per_atom": 0.58, "unenhanced_sommerfeld_coefficient_mJ_per_K2_per_mol_of_atoms": 1.36, "density_g_per_cm3": 14.99, "volume_Å3_per_atom": 13.28, "magnetic_order": "none", "formation_energy_with_spin_orbit_eV_per_atom": -0.102, "band_gap_with_spin_orbit_eV": 0.0, "states_at_fermi_level_with_spin_orbit_per_eV_per_atom": 0.58, "dimensions_of_bonding": 3, "is_polar": true, "nearest_neighbours_Å": {"Cu–Cu": 2.49, "Pt–Cu": 2.55}, "neighbours": {"Pt1": "5 Cu (4 at 2.65 and 1 at 2.85 Å) and 7 Pt (2 at 2.70, 1 at 2.74 and 4 at 2.76 Å) [cuboctahedron]", "Pt2": "9 Cu (1 at 2.55, 4 at 2.63 and 4 at 2.66 Å) and 3 Pt (2 at 2.70 and 1 at 2.74 Å) [cuboctahedron]", "Pt3": "6 Cu (1 at 2.55, 4 at 2.62 and 1 at 2.92 Å) and 6 Pt (2 at 2.70 and 4 at 2.76 Å) [cuboctahedron]", "Cu1": "2 Pt at 2.55 Å and 10 Cu (4 at 2.59, 4 at 2.60 and 2 at 2.70 Å) [cuboctahedron]", "Cu2": "9 Pt (4 at 2.65, 4 at 2.66 and 1 at 2.92 Å) and 3 Cu at 2.70 Å [cuboctahedron]", "Cu3": "8 Cu (1 at 2.49, 4 at 2.59 and 3 at 2.70 Å) and 4 Pt at 2.63 Å [cuboctahedron]", "Cu4": "7 Cu (1 at 2.49, 4 at 2.60 and 2 at 2.70 Å) and 5 Pt (4 at 2.62 and 1 at 2.85 Å) [cuboctahedron]"}, "lowest_mixture_of_other_formulas": [{"formula": "PtCu", "space_group": "R-3m", "share_of_atoms": 0.714, "formation_energy_eV_per_atom": -0.184, "structure_is_from": "the Materials Project"}, {"formula": "PtCu3", "space_group": "Pm-3m", "share_of_atoms": 0.286, "formation_energy_eV_per_atom": -0.158, "structure_is_from": "the Materials Project"}], "energy_above_that_mixture_meV_per_atom": 66}, "structure": {"cell": {"a": 2.704, "b": 3.658, "c": 18.797}, "sites": [["Pt", "2a", 0, 0, 0], ["Pt", "2a", 0, 0, 0.1459], ["Pt", "2a", 0, 0, 0.4171], ["Cu", "2a", 0, 0, 0.2817], ["Cu", "2a", 0, 0, 0.5723], ["Cu", "2a", 0, 0, 0.7157], ["Cu", "2a", 0, 0, 0.8482]], "relaxed_in": "r²SCAN", "before_relaxation": {"source": "a calculated one from the Alexandria database", "space_group": "Imm2", "cell": {"a": 2.719, "b": 3.726, "c": 18.965}, "sites": [["Pt", "2a", 0, 0, 0], ["Pt", "2a", 0, 0, 0.1458], ["Pt", "2a", 0, 0, 0.4181], ["Cu", "2a", 0, 0, 0.2821], ["Cu", "2a", 0, 0, 0.5722], ["Cu", "2a", 0, 0, 0.7156], ["Cu", "2a", 0, 0, 0.8492]]}}, "notes_on_the_results": {"notes": ["Another structure of this formula, one from Alexandria in space group R-3, lies 26 meV per atom below the crystal. That structure has a formation energy of −0.137 eV per atom and 13.1 Å³ per atom, and is listed with 14 atoms in its primitive cell. On its own mesh of k-points, that structure's gap is zero in r²SCAN.", "No lower state came from starting with parallel or opposed spins."]}, "run_times": {"relaxation_and_ground_state": ["The learned potential PET-MAD, first guess at the structure, which DFT may not use (7 atoms): 14 s on 4 vCPUs (AMD EPYC).", "r²SCAN single point, 8 runs (7 atoms): from 15 s (384 k-points, light settings) to 47 s (1,280 k-points) on 4 vCPUs (Intel Xeon), summing to 3.8 min.", "r²SCAN single point, 4 runs (14 atoms, spin-polarised, light settings): from 19 s to 49 s (both of those: 196 k-points) on 16 vCPUs (Intel Xeon), summing to 2.1 min.", "r²SCAN relaxation (7 atoms, 392 k-points, 5 steps): 32 s on 4 vCPUs (Intel Xeon).", "r²SCAN relaxation (7 atoms, 1,280 k-points, 4 steps): 22 s on 16 vCPUs (Intel Xeon).", "r²SCAN single point with band energies (7 atoms, 640 k-points, bands at 398 k-points): 24 s on 16 vCPUs (Intel Xeon).", "r²SCAN single point with density of states (7 atoms, 288 k-points, 2,304-point k-mesh for the density of states): 14 s on 16 vCPUs (Intel Xeon).", "r²SCAN+SOC single point with density of states (7 atoms, 288 k-points, 2,304-point k-mesh for the density of states): 74 s on 16 vCPUs (Intel Xeon).", "Together these used 88 vCPU-minutes."]}}